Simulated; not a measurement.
{"formula": "ScTi4Pt5", "space_group": "P4/mmm", "property": "magnetic moments under pressure", "method": {"name": "r²SCAN, from cells of slightly less and more volume with the shape and atoms relaxed, at 0 K", "program": "dft", "known_error": "In our tests of r²SCAN on three strongly magnetic metals, the net moment's fall with pressure was within 12% of the measured one in two of them, but three times too small in YFe₂, and in 29 crystals whose d ln m/d ln V was 1 or more, another meta-GGA found no magnetic order in half, and typically differed by a factor of two in the rest."}, "notes": ["The values leave out spin–orbit coupling.", "The remaining notes are on the crystal's structure and ground state.", "r²SCAN can give a metal moments that are too large, or that the real one lacks, and can choose the wrong order."], "caution": "The crystal's structure or ground state is in some doubt; see the notes after the results.", "structure": {"cell": {"a": 2.854, "c": 19.312}, "sites": [["Sc", "1a", 0, 0, 0], ["Ti", "2g", 0, 0, 0.2021], ["Ti", "2g", 0, 0, 0.4008], ["Pt", "1d", 0.5, 0.5, 0.5], ["Pt", "2h", 0.5, 0.5, 0.1048], ["Pt", "2h", 0.5, 0.5, 0.3012]], "relaxed_in": "r²SCAN", "starting_structure": "a calculated one from the Alexandria database"}, "values": {"log_moment_slope_with_log_volume": 0.88, "hydrostatic_bulk_modulus_GPa": 195}, "ground_state": {"method": "r²SCAN", "program": "dft", "energy_above_hull_meV_per_atom": 64, "magnetic_order": "antiferromagnetic", "kind_of_order_is_decided_in_this_method": false}, "notes_on_the_results": {"notes": ["With 2% less and more volume (steps of 0.02 in ln V), and the shape and atoms relaxed, in the same magnetic order, the pressure changes by +4.08 and −3.72 GPa, which is a bulk modulus of 195 GPa. Each 1% of volume changes a by 0.37% and c by 0.26%.", "The integral of the spin density's size, which is 0.31 μB per atom, changes by −1.72% when squeezed and by +1.80% when stretched, so d ln m/d ln V is 0.88.", "The remaining notes are on the crystal's structure and ground state.", "The magnetic order is undecided, since the lowest states are too close to rank with confidence."]}, "run_times": {"this_property": ["r²SCAN relaxation in a fixed cell, 7 runs (10 atoms, 576 k-points, spin-polarised): from 13 s (1 step) to 55 s (3 steps) on 16 vCPUs, summing to 4.3 min."]}}